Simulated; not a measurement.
{"formula": "Ba3SiS5", "space_group": "Pnma", "property": "relaxed structure and formation energy", "method": {"name": "r²SCAN+rVV10", "program": "dft", "known_error": "On compounds with a large volume per atom in our tests, it missed measured formation enthalpies by 0.06 eV per atom and volumes by 1.7% on average. Its competing phases and elements may have used any of our builds. Put on one zero, their energies agreed within 0.13 meV per atom in nine of ten, but about one magnetic run in fifty ended in another state."}, "notes": ["A learned potential took the relaxation's first steps, and DFT finished it. No distortion of lower symmetry was looked for, except any that an order of spins or orbitals brings, so the crystal may be unstable against one.", "The hull is built from a list of measured and predicted phases of these elements, in the same method. Most of those were relaxed by a learned potential and then loosely by DFT, which in a few left the potential's cell as it was.", "A label such as Ba1 counts that element's sites, in the structure's order.", "The formation energy is relative to bcc Ba, diamond Si and orthorhombic S₈.", "Our list of phases has no other structure of this formula, so none was compared.", "The gap in r²SCAN+rVV10 is typically 20 to 30% too narrow, by our tests."], "values": {"formation_energy_eV_per_atom": -2.054, "energy_above_hull_meV_per_atom": 0, "cohesive_energy_eV_per_atom": 5.04, "band_gap_eV": 3.21, "gap_is_direct": true, "least_direct_gap_eV": 3.21, "density_g_per_cm3": 4.12, "volume_Å3_per_atom": 26.86, "magnetic_order": "none", "dimensions_of_bonding": 3, "is_polar": false, "nearest_neighbours_Å": {"Si–S": 2.1, "Ba–S": 3.07}, "neighbours": {"Ba1": "8 S at 3.07 to 3.40 Å [BaS₈ triangular dodecahedron]", "Ba2": "9 S at 3.22 to 3.75 Å and 1 Si at 3.58 Å", "Si": "4 S (3 at 2.10 and 1 at 2.13 Å) [SiS₄ tetrahedron, angles 107 to 114°]", "S1 and S3": "1 Si at 2.10 to 2.13 Å and 5 Ba at 3.19 to 3.39 Å", "S2": "6 Ba at 3.12 to 3.40 Å", "S4": "1 Si at 2.10 Å and 5 Ba at 3.07 to 3.75 Å"}, "lowest_mixture_of_other_formulas": [{"formula": "Ba2SiS4", "space_group": "P2_1/m", "share_of_atoms": 0.778, "formation_energy_eV_per_atom": -1.919, "structure_is_by_analogy": true}, {"formula": "BaS", "space_group": "Fm-3m", "share_of_atoms": 0.222, "formation_energy_eV_per_atom": -2.448, "structure_is_from": "the Materials Project"}], "energy_above_that_mixture_meV_per_atom": -18}, "measured": ["Measured at an unlisted temperature: a = 12.121 Å, b = 9.527 Å and c = 8.553 Å (Schmitz, Acta Crystallographica B 37, 518, 1981; COD 2107161). The relaxed volume is 2.1% smaller. In the measured cell, the relaxed fractional coordinates put every atom within 0.11 Å of its measured place.", "Measured: density 4.04 g/cm³ (X-ray diffraction).", "Measured: volume 27.44 Å³/atom (diffraction)."], "structure": {"cell": {"a": 11.941, "b": 9.478, "c": 8.545}, "sites": [["Ba", "4c", 0.0225, 0.25, 0.1128], ["Ba", "8d", 0.1815, 0.0193, 0.5763], ["Si", "4c", 0.4024, 0.25, 0.8062], ["S", "4c", 0.2266, 0.25, 0.8497], ["S", "4c", 0.2664, 0.25, 0.3178], ["S", "4c", 0.4946, 0.25, 0.0161], ["S", "8d", 0.0554, 0.5644, 0.1851]], "relaxed_in": "r²SCAN+rVV10", "before_relaxation": {"source": "a measured one from the Crystallography Open Database", "space_group": "Pnma", "cell": {"a": 12.121, "b": 9.527, "c": 8.553}, "sites": [["Ba", "4c", 0.0246, 0.25, 0.1012], ["Ba", "8d", 0.1759, 0.0193, 0.5835], ["Si", "4c", 0.3997, 0.25, 0.8082], ["S", "4c", 0.2236, 0.25, 0.8569], ["S", "4c", 0.2688, 0.25, 0.3215], ["S", "4c", 0.4934, 0.25, 0.023], ["S", "8d", 0.0612, 0.5599, 0.1873]]}}, "notes_on_the_results": {"notes": ["Through its 8 S, Ba1 shares faces with 6 Ba, edges with 6 Ba and 1 Si, and corners with 4 Ba and 4 Si. Through its 9 S, Ba2 shares faces with 8 Ba and 1 Si, edges with 2 Ba and 2 Si, and corners with 9 Ba. Through its 4 S, Si shares faces with 2 Ba, edges with 5 Ba, and corners with 4 Ba.", "The relaxed crystal is itself among the listed phases, one from the Materials Project, and the Materials Project or the COD lists a sample in its space group.", "No moments survive from a start with parallel spins.", "The band gap is direct, at Γ."]}, "run_times": {"relaxation_and_ground_state": ["The learned potential PET-MAD, first guess at the structure, which DFT may not use (36 atoms): 14 s on 4 vCPUs (AMD EPYC).", "r²SCAN+rVV10 single point, 2 runs (36 atoms): 14 s (54 k-points) and 16 s (12 k-points, spin-polarised) on 16 vCPUs (AMD EPYC).", "r²SCAN+rVV10 relaxation (36 atoms, 12 k-points, 6 steps): 17 s on 16 vCPUs (AMD EPYC).", "r²SCAN+rVV10 single point with band energies, 2 runs (36 atoms, 12 k-points): 8 s (bands at 4 k-points) and 36 s (bands at 47 k-points) on 16 vCPUs (AMD EPYC).", "Together these used 25 vCPU-minutes."]}}